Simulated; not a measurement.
{"formula": "C17H15NO2", "space_group": "P-1", "property": "orbital make-up of the electronic states", "method": {"name": "r²SCAN+rVV10, with Löwdin's projections of the states", "program": "our DFT code", "known_error": "In our tests on 61 crystals, our DFT code and VASP agreed within 0.05 eV on a centre and 1 point on a share nine times in ten, but another choice of orbitals often changes a share by 10 to 60% of itself, and typically moves a centre by 0.1 eV, or by 0.3 for an early metal's d and 0.7 for a metal's p."}, "notes": ["Our DFT code projects the states on free atoms' orbitals, made orthogonal by Löwdin's method, and our own script averages over energy, so counts and shares are approximate.", "A shell's centre is the mean energy of the middle 80% of its filled states, over all its element's atoms, and its marks are the means around their 10% and 90% points. Its count includes its share of the bonds, so a formally empty shell has one too.", "What a shell has below the lowest energy that is counted, as in the 2s bands of N, O and F, is left out, so its count can be short.", "Energies are from the valence-band top, and states are counted down to −12 eV. A shell may have gaps between its marks, so its centre is a mean and needn't be a level. Weight in a distant band can pull a mark far out, and the centre too.", "The shares of the highest filled and the lowest empty state are means over any states that are degenerate with them. Those within 0.3 eV can differ, since a flatter band nearby can outweigh that state.", "The rest of the states lies in shells that aren't named, such as most elements' outer s, or in no orbital, as between the atoms.", "The remaining notes are on the crystal's structure and ground state.", "In a crystal of molecules, the gap in r²SCAN+rVV10 was typically 35 to 45% narrower than by G₀W₀ in our tests."], "values": {"filled_shells": {"C 2p": {"electrons_per_atom": 2.8, "centre_eV": -5.02, "lower_mark_eV": -9.3, "upper_mark_eV": -1.1}, "H 1s": {"electrons_per_atom": 0.7, "centre_eV": -5.72, "lower_mark_eV": -9.6, "upper_mark_eV": -3.2}, "O 2p": {"electrons_per_atom": 4.4, "centre_eV": -3.96, "lower_mark_eV": -7.6, "upper_mark_eV": -0.9}, "N 2p": {"electrons_per_atom": 3.2, "centre_eV": -5.33, "lower_mark_eV": -10.0, "upper_mark_eV": -0.7}}, "shares_within_0.3_eV_of_the_valence_band_top_percent": {"C 2p": 72, "O 2p": 15, "N 2p": 8, "H 1s": 3, "the rest": 1}, "shares_within_0.3_eV_of_the_conduction_band_bottom_percent": {"C 2p": 86, "O 2p": 9, "H 1s": 1, "N 2p": 1, "the rest": 4}, "shares_of_the_highest_filled_state_percent": {"C 2p": 74, "O 2p": 16, "N 2p": 7, "H 1s": 3, "the rest": 1}, "shares_of_the_lowest_empty_state_percent": {"C 2p": 86, "O 2p": 9, "H 1s": 1, "N 2p": 1, "the rest": 4}}, "structure": {"cell": {"a": 8.469, "b": 8.455, "c": 10.092, "alpha": 109.54, "beta": 101.67, "gamma": 102.7}, "sites": [["C", "2i", 0.0242, 0.0181, 0.2489], ["C", "2i", 0.0424, 0.3, 0.8622], ["C", "2i", 0.0537, 0.8634, 0.2513], ["C", "2i", 0.1027, 0.996, 0.8691], ["C", "2i", 0.1613, 0.8563, 0.8988], ["C", "2i", 0.1506, 0.6462, 0.4815], ["C", "2i", 0.1698, 0.3133, 0.9805], ["C", "2i", 0.1992, 0.159, 0.9838], ["C", "2i", 0.3229, 0.1255, 0.087], ["C", "2i", 0.3228, 0.2753, 0.6327], ["C", "2i", 0.3684, 0.4977, 0.3408], ["C", "2i", 0.3597, 0.4566, 0.7071], ["C", "2i", 0.3827, 0.852, 0.1004], ["C", "2i", 0.4093, 0.6791, 0.4185], ["C", "2i", 0.4511, 0.2374, 0.2083], ["C", "2i", 0.4358, 0.207, 0.5682], ["C", "2i", 0.4855, 0.4293, 0.2794], ["H", "2i", 0.019, 0.4199, 0.8586], ["H", "2i", 0.099, 0.1455, 0.3361], ["H", "2i", 0.0693, 0.5679, 0.3685], ["H", "2i", 0.0902, 0.7346, 0.5423], ["H", "2i", 0.152, 0.8693, 0.3418], ["H", "2i", 0.1746, 0.5584, 0.5363], ["H", "2i", 0.2425, 0.4407, 0.0678], ["H", "2i", 0.2041, 0.1862, 0.6247], ["H", "2i", 0.2487, 0.4081, 0.3293], ["H", "2i", 0.2701, 0.5106, 0.7557], ["H", "2i", 0.3327, 0.7115, 0.0305], ["H", "2i", 0.3635, 0.8744, 0.2081], ["H", "2i", 0.4064, 0.0662, 0.5086], ["H", "2i", 0.4605, 0.8165, 0.7408], ["H", "2i", 0.5186, 0.8973, 0.1154], ["O", "2i", 0.1079, 0.6964, 0.8261], ["O", "2i", 0.307, 0.758, 0.4865], ["N", "2i", 0.2936, 0.9421, 0.0284]], "relaxed_in": "r²SCAN+rVV10", "starting_structure": "a measured one from the Crystallography Open Database"}, "ground_state": {"method": "r²SCAN+rVV10", "program": "our DFT code", "energy_above_hull_meV_per_atom": 188, "magnetic_order": "none"}, "notes_on_the_results": {"notes": ["The remaining notes are on the crystal's structure and ground state.", "Its volume ends 7% smaller and its cell's c ends 6% shorter than in the measured structure from which it began. The calculation leaves out thermal and zero-point expansion."]}, "run_times": {"this_property": ["Our DFT code, r²SCAN+rVV10 single point with density of states (70 atoms, 48 k-points, 336-point k-mesh for the density of states): 7.1 min on 16 vCPUs (Intel Xeon)."]}}